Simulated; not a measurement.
{"formula": "RbH2SeI", "space_group": "Pmma", "property": "orbital make-up of the electronic states", "method": {"name": "r²SCAN+rVV10, with Löwdin's projections of the states", "program": "our DFT code", "known_error": "In our tests on 61 crystals, our DFT code and VASP agreed within 0.05 eV on a centre and 1 point on a share nine times in ten, but another choice of orbitals often changes a share by 10 to 60% of itself, and typically moves a centre by 0.1 eV, or by 0.3 for an early metal's d and 0.7 for a metal's p."}, "notes": ["Our DFT code projects the states on free atoms' orbitals, made orthogonal by Löwdin's method, and our own script averages over energy, so counts and shares are approximate.", "A shell's centre is the mean energy of the middle 80% of its filled states, over all its element's atoms, and its marks are the means around their 10% and 90% points. Its count includes its share of the bonds, so a formally empty shell has one too.", "Energies are from the valence-band top, and states are counted down to −12 eV, or −17 for Rb 4p, Se 4p and I 5p. A shell may have gaps between its marks, so its centre is a mean and needn't be a level. Weight in a distant band can pull a mark far out, and the centre too.", "The shares of the highest filled and the lowest empty state are means over any states that are degenerate with them. Those within 0.3 eV can differ, since a flatter band nearby can outweigh that state.", "These states are calculated without spin–orbit coupling, which would split I 5p, Rb 4p and Se 4p.", "The remaining notes are on the crystal's structure and ground state.", "The gap in r²SCAN+rVV10 is typically 20 to 30% too narrow, by our tests.", "With spin–orbit coupling a gap in r²SCAN+rVV10 is usually too narrow, so it needn't be nearer the real one than the gap without."], "caution": "Some of these results are doubtful; see the notes after them.", "values": {"filled_shells": {"Rb 4p": {"electrons_per_atom": 6.0, "centre_eV": -9.91, "lower_mark_eV": -10.0, "upper_mark_eV": -9.8}, "H 1s": {"electrons_per_atom": 0.7, "centre_eV": -4.62, "lower_mark_eV": -5.1, "upper_mark_eV": -3.3}, "Se 4p": {"electrons_per_atom": 4.4, "centre_eV": null, "lower_mark_eV": null, "upper_mark_eV": -0.5}, "I 5p": {"electrons_per_atom": 5.7, "centre_eV": -0.59, "lower_mark_eV": -1.2, "upper_mark_eV": -0.2}}, "shares_within_0.3_eV_of_the_valence_band_top_percent": {"I 5p": 85, "Se 4p": 12, "H 1s": 1, "the rest": 2}, "shares_within_0.3_eV_of_the_conduction_band_bottom_percent": {"H 1s": 9, "Se 4p": 5, "I 5p": 2, "the rest": 85}, "shares_of_the_highest_filled_state_percent": {"I 5p": 89, "Se 4p": 10, "the rest": 1}, "shares_of_the_lowest_empty_state_percent": {"H 1s": 7, "Se 4p": 3, "the rest": 89}}, "structure": {"cell": {"a": 9.832, "b": 5.41, "c": 5.874}, "sites": [["Rb", "2a", 0, 0, 0], ["H", "4k", 0.25, 0.1976, 0.3616], ["Se", "2e", 0.25, 0, 0.5369], ["I", "2f", 0.25, 0.5, -0.0125]], "relaxed_in": "r²SCAN+rVV10", "starting_structure": "a calculated one, made by putting other elements into a structure from the Materials Project or the Crystallography Open Database and relaxing it with the learned potential PET-OMat"}, "ground_state": {"method": "r²SCAN+rVV10", "program": "our DFT code", "energy_above_hull_meV_per_atom": 35, "magnetic_order": "none"}, "notes_on_the_results": {"notes": ["Part of Se 4p lies far down, among the s bands, which pull its lower mark down to −5.0 eV, and can pull its centre too, which comes out at −2.49 eV, so neither is given as a value.", "The highest energy at which Rb 4p holds most of the states is −9.62 eV, and the next band begins 4.40 eV above that.", "The rest of the states lies in shells that aren't named, such as most elements' outer s, or in no orbital, as between the atoms. At the conduction-band bottom it is so large that the named shells are a poor description. Most metals' empty p shells aren't projected on, so their neighbours' counts and shares take in part of that weight.", "The remaining notes are on the crystal's structure and ground state.", "The crystal's relaxation moved far from the starting structure."]}, "run_times": {"this_property": ["Our DFT code, r²SCAN+rVV10 single point with density of states (10 atoms, 75 k-points, 600-point k-mesh for the density of states): 40 s on 16 vCPUs (Intel Xeon)."]}}